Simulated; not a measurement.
{"formula": "Na3ScF6", "space_group": "P2_1/c", "property": "band gap", "method": {"name": "HSE06, without phonons or spin–orbit coupling, but for the values that name the coupling", "program": "dft"}, "values": {"band_gap_eV": 9.33, "gap_type": "direct", "valence_top_at": "Γ", "conduction_bottom_at": "Γ", "least_direct_gap_eV": 9.33, "band_gap_with_spin_orbit_eV": 9.33}, "structure": {"cell": {"a": 5.536, "b": 5.792, "c": 9.666, "beta": 123.73}, "sites": [["Na", "2a", 0, 0, 0], ["Na", "4e", 0.221, 0.0596, 0.7399], ["Sc", "2d", 0.5, 0, 0.5], ["F", "4e", 0.1474, 0.1792, 0.4455], ["F", "4e", 0.2483, 0.7137, 0.4198], ["F", "4e", 0.3966, 0.0682, 0.2681]], "relaxed_in": "r²SCAN", "starting_structure": "a measured one from the Crystallography Open Database"}, "ground_state": {"method": "r²SCAN", "program": "dft", "energy_above_hull_meV_per_atom": 0, "band_gap_eV": 7.95, "magnetic_order": "none"}, "notes_on_the_results": {"notes": ["Spin–orbit coupling doesn't change the gap in r²SCAN on this structure, and so is taken not to change HSE06's."], "on_the_method": {"known_error": "In our tests on 19 halides to which it gave over 6 eV, HSE06 was 2 eV narrower than the measured gap on average."}}, "run_times": {"this_property": ["HSE06 single point with band energies (20 atoms, 24 k-points, bands at 10 k-points): 30 s on 16 vCPUs (AMD EPYC).", "r²SCAN+SOC single point with band energies (20 atoms, 36 k-points, with a search for the band edges over many further k-points): 15 s on 16 vCPUs (AMD EPYC).", "Together these used 12 vCPU-minutes.", "Of these, the runs added for a study of the band edges with spin–orbit coupling (methods run: r²SCAN+SOC) used 4.0 vCPU-minutes.", "A calculation may also rest on runs that weren't added for it."]}}